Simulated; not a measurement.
{"formula": "Co2FeAl", "space_group": "P4/mmm", "property": "Bader charges", "method": {"name": "r²SCAN, with Bader's analysis of the density", "program": "our DFT code", "known_error": "In our tests on over 100 crystals, our DFT code's and VASP's mean charges of an element differed by 0.01 e in the median, and by about 0.3 e at most, in perchlorates, where our DFT code's match a calculation with all the electrons."}, "notes": ["A Bader charge is not an oxidation state: in a salt it's usually smaller, and in an alloy it also counts how the atoms share the space.", "Our own script averages the atoms' charges, and gives any maximum of the density on a bond between two like atoms of a non-metal or metalloid to those atoms.", "Electrons between the atoms, as in an electride, count as an atom's unless the density has a maximum there.", "The remaining notes are on the crystal's structure and ground state.", "r²SCAN puts the magnetic metals Cr, Fe and Co too low in energy beside many of their compounds, so one that has been made can seem unstable, most of all where that element is among its competing phases.", "r²SCAN can give a metal moments that are too large, or that the real one lacks, and can choose the wrong order."], "values": {"mean_charges_e": {"Co": -1.09, "Fe": 0.29, "Al": 1.89}, "mean_basin_volumes_Å3": {"Co": 14.7, "Fe": 10.6, "Al": 5.6}}, "structure": {"cell": {"a": 2.843, "c": 5.649}, "sites": [["Co", "2g", 0, 0, 0.241], ["Fe", "1c", 0.5, 0.5, 0], ["Al", "1d", 0.5, 0.5, 0.5]], "relaxed_in": "r²SCAN", "starting_structure": "a calculated one from the Open Quantum Materials Database"}, "ground_state": {"method": "r²SCAN", "program": "our DFT code", "energy_above_hull_meV_per_atom": 34, "magnetic_order": "ferromagnetic"}, "notes_on_the_results": {"notes": ["The remaining notes are on the crystal's structure and ground state.", "The crystal lies 34 meV per atom above another structure of this formula, one from the Materials Project in space group Fm-3m."]}, "run_times": {"this_property": ["Our DFT code, r²SCAN single point with Bader charges (4 atoms, 4,624 k-points, spin-polarised): 75 s on 4 vCPUs (AMD EPYC)."]}}